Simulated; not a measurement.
{"formula": "ScNiIrSn", "space_group": "F-43m", "property": "Mössbauer parameters", "of": {"nucleus": "193Ir"}, "method": {"name": "r²SCAN", "program": "dft", "known_error": "These runs use the DFT code's usual PAW data, as the ground state did."}, "notes": ["The hyperfine field rests on the calculated magnetic order, leaves out its orbital and dipolar parts, which can be as large, and isn't given as a value. It has hardly been tested at this nucleus, and may be several times off.", "Spin–orbit coupling is left out, which can move the gradients at and beside Ir and Sn. In our tests it moved some heavy elements' by next to nothing, and Bi's in Bi₂Se₃ by over half.", "The gradients are those of the magnetic state, whose order, uneven filling of the orbitals or slight distortion can give a site a gradient or an asymmetry that the structure's symmetry forbids.", "The remaining notes are on the crystal's structure and ground state.", "r²SCAN can give a metal moments that are too large, or that the real one lacks, and can choose the wrong order."], "structure": {"cell": {"a": 6.352}, "sites": [["Sc", "4a", 0, 0, 0], ["Ni", "4c", 0.25, 0.25, 0.25], ["Ir", "4d", 0.75, 0.75, 0.75], ["Sn", "4b", 0.5, 0.5, 0.5]], "relaxed_in": "r²SCAN", "starting_structure": "a calculated one from the Alexandria database"}, "values": {"sites": {"Ir": {"isomer_shift_mm_per_s": 0.25, "quadrupole_splitting_mm_per_s": 0.12, "Vzz_1e21_V_per_m2": 0.8, "asymmetry": 0, "Vzz_axis": "along ⟨111⟩ (along its bonds to Sc and Sn)", "contact_hyperfine_field_T": null}}}, "ground_state": {"method": "r²SCAN", "program": "dft", "energy_above_hull_meV_per_atom": 71, "magnetic_order": "antiferromagnetic"}, "notes_on_the_results": {"notes": ["The parameters are for atoms at rest. Velocities are for the γ ray of 73 keV. The splitting has the sign of eQVzz, for the ground level's tabulated quadrupole moment Q of +751 mb (Stone, IAEA, INDC(NDS)-0833, 2021).", "At Ir the calculation gives a contact hyperfine field of size 1.4 T.", "By Löwdin's projections in the DFT code, Ir's d orbitals hold 8.24 electrons, and dxy + dx²−y² − (dxz + dyz)/2 − dz² is +0.01, with z along the axis of Vzz. These counts move charge from anions to cations, so they compare only between sites with like neighbours, and to about 0.03 electron. A positive imbalance makes Vzz more positive, but uneven p orbitals, which aren't counted, often outweigh it.", "The isomer shift is against Ir metal, from the density at the nucleus by a straight line that is fitted to the measured shifts of 7 sites. So few sites make the known error itself unsure, and five of them are complex ions, which we calculated in salts of our own choice.", "The structure's symmetry would allow no gradient at Ir, but the magnetic order, or a distortion too slight to be shown, breaks that symmetry."]}, "run_times": {"this_property": ["r²SCAN single point with electric field gradients (8 atoms, 2,916 k-points, spin-polarised): 1.8 min on 16 vCPUs (Intel Xeon).", "r²SCAN single point with electric field gradients on a coarser k-mesh as a check (8 atoms, 1,372 k-points, spin-polarised): 99 s on 4 vCPUs (Intel Xeon).", "r²SCAN single point (8 atoms, 864 k-points, spin-polarised): 43 s on 16 vCPUs (AMD EPYC).", "Together these used 47 vCPU-minutes."]}}